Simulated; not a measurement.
{"guest": "Si", "face": "CoSi₂(111)", "about": "Si in place of Co, from the face inwards. That bears on whether it gathers at the face of a growing film of CoSi2, or is buried in it. The face was cut from the crystal with a = 5.35 Å, with Si outermost. ", "method": "Plane-wave PAW DFT in VASP 6.6.1, with its usual datasets at 450 eV. rev-vdW-DF2 made the structures, from the proposals of the learned potential PET-MAD. RPBE, BEEF-vdW and r²SCAN+rVV10 are single points on those, with all lengths scaled to each one's own lattice. The face is an ideal one, in a small cell with no other defect, and energies are electronic unless they say otherwise. The slab is Co16Si32, 10.7 Å thick with its lowest 12 atoms held, in a cell of 0.50 nm² by 24.3 Å. Its k-mesh is 3×3 for structures and 5×5 for energies, which are extrapolated from a Gaussian smearing of 0.2 eV, and have a dipole correction. The slab's runs have no spin, and each state was tested for a magnet from one start in rev-vdW-DF2. Against rev-vdW-DF2's, lengths are +0.7% in RPBE, +0.2% in BEEF-vdW, -0.7% in r²SCAN+rVV10. The guest is counted from solid Si, and the atom that it replaces from ferromagnetic solid Co, which needn't be in equilibrium with this compound.", "search": "One Co atom was replaced in each of 2 of its planes. At each site, PET-MAD relaxed 32 starts up to 1.5 Å off the site, and DFT the lowest one or two that stayed within 2.4 Å of it and left the other atoms on theirs. Any structure in which whole planes of the film had slid was set aside, even if lower, since these values are for the unfaulted film. The guest may be lower between the atoms, on top of the face, or where a neighbour has filled the site, none of which is sought here, and nor is any barrier.", "known_errors": ["Our check against measurements, mostly quoted ones, had only lone atoms in pure metals, with no halogen and only two on a lattice site. It added the interstitials' zero-point energies. For the deepest H's energy against the enthalpy of solution in the bulk, in 14 cases (H), rev-vdW-DF2 was off by a mean 0.11 eV (24% of their mean size), and by 21% in the changes between them, which met our mark. The first figure is 42% in RPBE, 52% in BEEF-vdW and 23% in r²SCAN+rVV10. For the face's state against the deepest, beside the enthalpy of segregation, in 15 cases (C, S, Si and H), rev-vdW-DF2 was off by a mean 0.29 eV (23% of their mean size), and by 56% in the changes between them, which missed our mark. The first figure is 25% in RPBE, 25% in BEEF-vdW and 30% in r²SCAN+rVV10. Those on a lattice site were off by 0.70 eV (50%) and 0.75 eV (79%), against measurements that we had marked beforehand as weak.", "In random samples, the differences between a case's states and tops moved by a mean 0.01 eV (1% of their mean size) and at most 0.10 eV, in 174 cases, with two more k-points each way in rev-vdW-DF2. Lone atoms' formation energies then moved by a mean 0.01 eV (1% of their mean size) and at most 0.14 eV, in 171 cases. The Bader charges' grid wasn't tested.", "Our DFT code, a second code with its own datasets, differed on the energies between states and tops by a mean 0.02 eV (1% of their mean size) and at most 0.14 eV, in 122 cases, and in r²SCAN+rVV10 by a mean 0.02 eV (1% of their mean size) and at most 0.15 eV, in 122 cases. It didn't repeat the formation energies.", "On lattice sites, a larger slab moved those differences in rev-vdW-DF2 by a mean 0.11 eV (13% of their mean size) and at most 0.53 eV, in 18 cases, and the formation energies by a mean 0.09 eV (5% of their mean size) and at most 0.59 eV, in 20 cases.", "Between the atoms, a larger slab moved those differences in rev-vdW-DF2 by a mean 0.08 eV (4% of their mean size) and at most 0.37 eV, in 9 cases, and the formation energies by a mean 0.05 eV (4% of their mean size) and at most 0.20 eV, in 9 cases.", "With three times the starts, on the same potential, 1 of 119 states and 1 of 15 tops were new or over 0.05 eV lower."], "sites": [{"site_under_the_outermost_atoms_Å": 0.7, "the_guest_lies": "in the site", "formation_energy_eV": {"rev-vdW-DF2": 0.99, "RPBE": 0.94, "BEEF-vdW": 0.97, "r²SCAN+rVV10": 0.78, "range": "0.21 eV, 23% of their mean size", "signs": "agree"}, "energy_over_that_at_3.8_Å_eV": {"rev-vdW-DF2": -0.9, "RPBE": -0.82, "BEEF-vdW": -0.84, "r²SCAN+rVV10": -0.92, "range": "0.10 eV, 11% of their mean size", "signs": "agree"}, "in_rev-vdW-DF2": {"move_off_the_site_Å": 0.55, "height_over_the_clean_face's_outermost_atoms_Å": -0.14, "nearest_neighbours_Å": {"Si": [2.4, 2.4, 2.4, 2.57, 2.57, 2.57, 2.88]}, "bader_charge_e": -0.36, "largest_move_of_a_film_atom_Å": 0.26, "it_and_its_neighbours_Å": "Si 0.00 0.00 -0.14; Si 2.06 -1.19 0.16; Si 0.00 2.38 0.16; Si -2.06 -1.19 0.16; Si 0.00 -2.22 -1.43; Si 1.92 1.11 -1.43; Si -1.92 1.11 -1.43; Si 0.00 0.00 -3.02"}}, {"site_under_the_outermost_atoms_Å": 3.8, "the_guest_lies": "in the site", "formation_energy_eV": {"rev-vdW-DF2": 1.89, "RPBE": 1.76, "BEEF-vdW": 1.8, "r²SCAN+rVV10": 1.7, "range": "0.19 eV, 11% of their mean size", "signs": "agree"}, "in_rev-vdW-DF2": {"move_off_the_site_Å": 0.12, "height_over_the_clean_face's_outermost_atoms_Å": -3.66, "nearest_neighbours_Å": {"Si": [2.47, 2.47, 2.47, 2.47, 2.47, 2.47, 2.5, 2.51]}, "bader_charge_e": -0.66, "largest_move_of_a_film_atom_Å": 0.31, "it_and_its_neighbours_Å": "Si 0.00 0.00 -3.66; Si -2.02 -1.17 -2.84; Si 2.02 -1.17 -2.84; Si 0.00 2.33 -2.84; Si 0.00 -2.31 -4.56; Si -2.00 1.15 -4.56; Si 2.00 1.15 -4.56; Si 0.00 0.00 -6.16; Si 0.00 0.00 -1.15"}}], "run_times": ["rev-vdW-DF2 single points on a crystal at several volumes in VASP, 3 runs (2 to 3 atoms): 390 to 432 s each on 16 vCPUs (AMD EPYC).", "RPBE single points on a crystal at several volumes in VASP, 3 runs (2 to 3 atoms): 23 to 76 s each on 16 vCPUs (AMD EPYC).", "BEEF-vdW single points on a crystal at several volumes in VASP, 3 runs (2 to 3 atoms): 395 to 445 s each on 16 vCPUs (AMD EPYC).", "r²SCAN+rVV10 single points on a crystal at several volumes in VASP, 3 runs (2 to 3 atoms): 148 to 367 s each on 16 vCPUs (AMD EPYC).", "a search with the learned potential PET-MAD, 3 runs (48 atoms): 46 to 64 s each on 16 vCPUs (AMD EPYC).", "rev-vdW-DF2 relaxation of a slab in VASP, with the learned potential PET-MAD choosing the steps, 4 runs (48 atoms): 247 to 344 s each on 16 vCPUs (AMD EPYC, Intel Xeon).", "rev-vdW-DF2 single point on a slab in VASP, with Bader's charges by critic2, 3 runs (48 atoms): 325 to 617 s each on 16 vCPUs (AMD EPYC, Intel Xeon).", "RPBE, BEEF-vdW and r²SCAN+rVV10 single points on a slab in VASP, 3 runs (48 atoms): 1,640 to 2,677 s each on 16 vCPUs (AMD EPYC).", "rev-vdW-DF2 test for spin in VASP, 3 runs (48 atoms): 543 to 826 s each on 16 vCPUs (AMD EPYC, Intel Xeon)."]}